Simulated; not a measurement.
{"formula": "Ca5Sn2As6", "space_group": "Pbam", "property": "point defect", "of": {"defect": "Sb on Sn's site"}, "method": {"name": "HSE06 supercell at one k-point, with the atoms held where r²SCAN+rVV10 left them after a search in PBEsol, and corrected for its size", "program": "VASP 6.6.1, with our DFT code for the band gap and the permittivities, and pydefect 0.10.1 for the correction"}, "notes": ["Charges from +1 to −1 were calculated, in a supercell of 78 atoms whose images lie 11.8 Å apart. There, at one mean-value k-point, away from Γ, VASP relaxed eleven defect structures with PBEsol, and then, with r²SCAN+rVV10, the best at each charge that the defect held. A relaxation stops, often at its first step in the second functional, once it is predicted to gain under 4 meV more in the first or 8 meV in the second, and that gain is counted. One that runs out of steps may have up to 50 meV left. The size correction (after Kumagai and Oba) uses a static permittivity of 18 to 21 by axis.", "VASP then ran HSE06 on three of the defect's structures and on the perfect cell, with the atoms held. Those are the states that were stable in r²SCAN or might become so, and the hybrid hasn't tested any other charge. The valence-band top is the perfect cell's highest level, moved by r²SCAN's step from its k-point to the true top, and the gap of 0.8 eV is HSE06's by our DFT code. These values leave out spin–orbit coupling, which hardly changes the ground state's gap.", "Only the nearest neighbours are listed, so longer bonds may be left out."], "caution": "The crystal's structure or ground state is in some doubt; see the notes after the results.", "values": {"host_band_gap_eV": 0.8, "stable_charges": [1, 0], "transition_levels": [{"charges": "+1/0", "above_valence_band_eV": 0.63, "below_conduction_band_eV": 0.17}]}, "structure": {"cell": {"a": 11.806, "b": 13.577, "c": 4.124}, "sites": [["Ca", "2a", 0, 0, 0], ["Ca", "4g", 0.1234, 0.2396, 0], ["Ca", "4g", 0.128, 0.5656, 0], ["Sn", "4h", 0.2141, 0.8927, 0.5], ["As", "4g", 0.1259, 0.7982, 0], ["As", "4h", 0.0674, 0.3877, 0.5], ["As", "4h", 0.1693, 0.0808, 0.5]], "relaxed_in": "r²SCAN+rVV10", "starting_structure": "a calculated one from the Materials Project"}, "ground_state": {"method": "r²SCAN+rVV10", "program": "our DFT code", "energy_above_hull_meV_per_atom": 0, "magnetic_order": "none"}, "notes_on_the_results": {"notes": ["As the Fermi level rises through the gap, the defect's charge goes from +1 to 0. (+1/0) lies 0.63 eV above the valence-band top and 0.17 eV below the conduction-band bottom. No negative state was found to be stable in the gap (though the crossing (0/−1) lies only 0.02 eV inside the conduction band).", "Counting from the valence-band top, the study from r²SCAN+rVV10's energies, in the same gap, has (+1/0) at 0.50 eV; (0/−1) at 0.73 eV.", "At a charge of +1, it has 4 As at 2.58 to 2.66 Å, where Sn had 4 As at 2.58 to 2.64 Å. At a charge of 0, with one unpaired electron and 69% of the atoms' spin on three As and one Sb, it has 4 As at 2.62 to 2.74 Å, where Sn had 4 As at 2.58 to 2.64 Å.", "The remaining notes are on the crystal's structure and ground state.", "At its size, the gap in r²SCAN+rVV10 is typically 20 to 40% too narrow, by our tests, and can be under half the real one."], "on_the_method": {"known_error": "Twenty donors' levels were 0.13 eV from measured ones on average, but the eight deeper than 0.1 eV were 0.3 off and the worst 1.2."}}, "run_times": {"this_property": ["Our DFT code, r²SCAN single point (26 atoms, 20 k-points): 49 s on 4 vCPUs (AMD EPYC).", "Our DFT code, r²SCAN single point (26 atoms, 72 k-points): 22 s on 16 vCPUs (AMD EPYC).", "Our DFT code, r²SCAN single point with band energies, 2 runs (26 atoms, 40 k-points): 20 s (bands at 21 k-points) and 45 s (bands at 75 k-points) on 16 vCPUs (AMD EPYC).", "Our DFT code, HSE06 single point with band energies (26 atoms, 24 k-points, bands at 7 k-points): 7.2 min on 32 vCPUs (AMD EPYC).", "Our DFT code, r²SCAN single point with band energies (26 atoms, 32 k-points, bands at 4 k-points): 47 s on 4 vCPUs (AMD EPYC).", "Our DFT code, r²SCAN DFPT Γ-point phonons, permittivity and Born charges with their ground state (26 atoms, 72 k-points, further k-points of its own for the field's response): 9.7 min on 16 vCPUs (AMD EPYC).", "pydefect, finite-size charge corrections, 12 runs: 2 to 4 s each on 4 vCPUs, summing to 33 s.", "Its runs, timed or not, include those on the perfect crystal, and the semilocal search for the defect's structures."]}}